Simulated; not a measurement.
{"formula": "CoAu2(CN)8·8H2O", "space_group": "P-1", "property": "orbital make-up of the electronic states", "method": {"name": "r²SCAN+rVV10, with Löwdin's projections of the states", "program": "our DFT code", "known_error": "In our tests on 61 crystals, our DFT code and VASP agreed within 0.05 eV on a centre and 1 point on a share nine times in ten, but another choice of orbitals often changes a share by 10 to 60% of itself, and typically moves a centre by 0.1 eV, or by 0.3 for an early metal's d and 0.7 for a metal's p."}, "notes": ["Our DFT code projects the states on free atoms' orbitals, made orthogonal by Löwdin's method, and our own script averages over energy, so counts and shares are approximate.", "A shell's centre is the mean energy of the middle 80% of its filled states, over all its element's atoms, and its marks are the means around their 10% and 90% points. Its count includes its share of the bonds, so a formally empty shell has one too.", "What a shell has below the lowest energy that is counted, as in the 2s bands of N, O and F, is left out, so its count can be short.", "Energies are from the valence-band top, and states are counted down to −12 eV. A shell may have gaps between its marks, so its centre is a mean and needn't be a level. Weight in a distant band can pull a mark far out, and the centre too.", "The shares of the highest filled and the lowest empty state are means over any states that are degenerate with them. Those within 0.3 eV can differ, since a flatter band nearby can outweigh that state.", "The rest of the states lies in shells that aren't named, such as most elements' outer s, or in no orbital, as between the atoms. Most metals' empty p shells aren't projected on, so their neighbours' counts and shares take in part of that weight.", "These states are calculated without spin–orbit coupling, which would split Au 5d.", "The remaining notes are on the crystal's structure and ground state.", "Without a U, the gap in r²SCAN+rVV10 of a compound with moments on an open d shell can be several times too narrow.", "r²SCAN+rVV10 can choose the wrong magnetic order, or give one to a crystal that really has none."], "caution": "The crystal's structure or ground state is in some doubt; see the notes after the results.", "values": {"filled_shells": {"Co 3d": {"electrons_per_atom": 7.2, "centre_eV": -1.74, "lower_mark_eV": -5.5, "upper_mark_eV": 0.0}, "Au 5d": {"electrons_per_atom": 9.0, "centre_eV": -6.61, "lower_mark_eV": -10.5, "upper_mark_eV": -3.7}, "C 2p": {"electrons_per_atom": 2.6, "centre_eV": -4.99, "lower_mark_eV": -9.3, "upper_mark_eV": -3.4}, "O 2p": {"electrons_per_atom": 5.0, "centre_eV": -5.14, "lower_mark_eV": -8.8, "upper_mark_eV": -2.6}, "N 2p": {"electrons_per_atom": 3.6, "centre_eV": -4.26, "lower_mark_eV": -6.8, "upper_mark_eV": -3.3}, "H 1s": {"electrons_per_atom": 0.4, "centre_eV": -8.23, "lower_mark_eV": -9.0, "upper_mark_eV": -5.5}}, "shares_within_0.3_eV_of_the_valence_band_top_percent": {"Co 3d": 92, "C 2p": 4, "O 2p": 2, "the rest": 1}, "shares_within_0.3_eV_of_the_conduction_band_bottom_percent": {"Co 3d": 72, "C 2p": 7, "Au 5d": 4, "O 2p": 4, "N 2p": 4, "the rest": 10}, "shares_of_the_highest_filled_state_percent": {"Co 3d": 93, "C 2p": 4, "O 2p": 2, "H 1s": 1, "the rest": 1}, "shares_of_the_lowest_empty_state_percent": {"Co 3d": 87, "O 2p": 5, "C 2p": 4, "N 2p": 2, "the rest": 2}, "other_spins_edge_below_the_valence_band_top_eV": 0.63, "other_spins_edge_above_the_conduction_band_bottom_eV": 0.25, "top_and_bottom_have_opposite_spins": false}, "structure": {"cell": {"a": 6.378, "b": 8.295, "c": 10.093, "alpha": 93.16, "beta": 105.59, "gamma": 99.5}, "sites": [["Co", "1a", 0, 0, 0], ["Au", "1f", 0.5, 0, 0.5], ["Au", "1g", 0, 0.5, 0.5], ["C", "2i", 0.0069, 0.4232, 0.6842], ["C", "2i", 0.1003, 0.7294, 0.5917], ["C", "2i", 0.3198, 0.0076, 0.3063], ["C", "2i", 0.4512, 0.2233, 0.5518], ["O", "2i", 0.0159, 0.2532, 0.0335], ["O", "2i", 0.2564, 0.035, 0.9129], ["O", "2i", 0.3991, 0.4489, 0.1637], ["O", "2i", 0.4131, 0.7039, -0.0002], ["N", "2i", 0.0168, 0.3823, 0.7926], ["N", "2i", 0.1575, 0.8618, 0.6465], ["N", "2i", 0.2174, 0.0123, 0.1939], ["N", "2i", 0.4256, 0.3533, 0.5827], ["H", "2i", 0.0173, 0.3016, 0.9462], ["H", "2i", 0.1476, 0.3186, 0.1023], ["H", "2i", 0.2304, -0.003, 0.8158], ["H", "2i", 0.264, 0.7295, 0.9718], ["H", "2i", 0.3841, 0.1275, 0.9414], ["H", "2i", 0.4048, 0.6188, 0.0635], ["H", "2i", 0.4722, 0.4955, 0.2589], ["H", "2i", 0.4993, 0.3913, 0.1281]], "relaxed_in": "r²SCAN+rVV10", "starting_structure": "a measured one from the Crystallography Open Database"}, "ground_state": {"method": "r²SCAN+rVV10", "program": "our DFT code", "energy_above_hull_meV_per_atom": 293, "magnetic_order": "ferromagnetic", "kind_of_order_is_decided_in_this_method": false}, "notes_on_the_results": {"notes": ["The remaining notes are on the crystal's structure and ground state.", "Its volume ends 6% smaller than in the measured structure from which it began. The calculation leaves out thermal and zero-point expansion.", "The magnetic order is undecided, since the lowest states are too close to rank with confidence."]}, "run_times": {"this_property": ["Our DFT code, r²SCAN+rVV10 single point with density of states (43 atoms, 36 k-points, 378-point k-mesh for the density of states, spin-polarised): 7.1 min on 16 vCPUs (AMD EPYC)."]}}